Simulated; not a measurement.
{"formula": "K2CuCrS4", "space_group": "Fddd", "property": "Bader charges", "method": {"name": "r²SCAN+rVV10, with Bader's analysis of the density", "program": "our DFT code", "known_error": "In our tests on over 100 crystals, our DFT code's and VASP's mean charges of an element differed by 0.01 e in the median, and by about 0.3 e at most, in perchlorates, where our DFT code's match a calculation with all the electrons."}, "notes": ["A Bader charge is not an oxidation state: in a salt it's usually smaller, and in an alloy it also counts how the atoms share the space.", "Our own script averages the atoms' charges, and gives any maximum of the density on a bond between two like atoms of a non-metal or metalloid to those atoms.", "Electrons between the atoms, as in an electride, count as an atom's unless the density has a maximum there.", "The remaining notes are on the crystal's structure and ground state.", "Without a U, r²SCAN+rVV10 can turn an insulating sulfide or selenide with moments into a metal, as r²SCAN did GaV₄S₈ in our tests, though most such metals had no gap in HSE06 either.", "r²SCAN+rVV10 can give a metal moments that are too large, or that the real one lacks, and can choose the wrong order."], "caution": "The crystal's structure or ground state is in some doubt; see the notes after the results.", "structure": {"origin_choice": 2, "cell": {"a": 5.391, "b": 12.635, "c": 22.126}, "sites": [["K", "16g", 0.125, 0.125, 0.4452], ["Cu", "8a", 0.125, 0.125, 0.125], ["Cr", "8b", 0.125, 0.125, 0.625], ["S", "32h", 0.1057, 0.2762, 0.9302]], "relaxed_in": "r²SCAN+rVV10", "starting_structure": "a calculated one, made by putting other elements into a structure from the Materials Project or the Crystallography Open Database and relaxing it with the learned potential PET-OMat"}, "values": {"mean_charges_e": {"K": 0.83, "Cu": 0.54, "Cr": 1.31, "S": -0.88}, "mean_basin_volumes_Å3": {"K": 20.9, "Cu": 13.2, "Cr": 9.9, "S": 30.9}}, "ground_state": {"method": "r²SCAN+rVV10", "program": "our DFT code", "energy_above_hull_meV_per_atom": 44, "magnetic_order": "ferromagnetic", "kind_of_order_is_decided_in_this_method": false}, "notes_on_the_results": {"notes": ["The remaining notes are on the crystal's structure and ground state.", "The magnetic order is undecided, since the lowest states are too close to rank with confidence."]}, "run_times": {"this_property": ["Our DFT code, r²SCAN+rVV10 single point with Bader charges (16 atoms, 320 k-points, spin-polarised): 40 s on 16 vCPUs (AMD EPYC)."]}}